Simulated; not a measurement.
{"formula": "KGdCdTe3", "space_group": "Cmcm", "property": "relaxed structure and formation energy", "method": {"name": "r²SCAN+rVV10", "program": "dft"}, "notes": ["A learned potential took the relaxation's first steps, and DFT finished it. No distortion of lower symmetry was looked for, except any that an order of spins or orbitals brings, so the crystal may be unstable against one.", "The values with spin–orbit coupling rest on a further run, with no atom moved and the spins started along c. All the others leave it out.", "The hull is built from a list of measured and predicted phases of these elements, in the same method. Most of those were relaxed by a learned potential and then loosely by DFT, which in a few left the potential's cell as it was.", "A label such as Te1 counts that element's sites, in the structure's order.", "The formation energy is relative to bcc K, ferromagnetic hcp Gd, hcp Cd and trigonal Te.", "Our list of phases has no other structure of this formula, so none was compared.", "Its gap is called direct or indirect in the zone of the magnetic cell, which is twice as large as the crystal's primitive cell and folds its bands.", "The gap in r²SCAN+rVV10 is typically 20 to 30% too narrow, by our tests.", "With spin–orbit coupling a gap in r²SCAN+rVV10 is usually too narrow, so it needn't be nearer the real one than the gap without.", "r²SCAN+rVV10 can choose the wrong magnetic order, or give one to a crystal that really has none."], "caution": "Some of these results are doubtful; see the notes after them.", "structure": {"cell": {"a": 4.486, "b": 15.489, "c": 11.783}, "sites": [["K", "4c", 0, 0.2451, 0.25], ["Gd", "4a", 0, 0, 0], ["Cd", "4c", 0, 0.5357, 0.25], ["Te", "4c", 0, 0.9221, 0.25], ["Te", "8f", 0, 0.365, 0.5527]], "relaxed_in": "r²SCAN+rVV10", "before_relaxation": {"source": "a calculated one from the Alexandria database", "space_group": "Cmcm", "cell": {"a": 4.529, "b": 16.033, "c": 11.904}, "sites": [["K", "4c", 0, 0.2436, 0.25], ["Gd", "4a", 0, 0, 0], ["Cd", "4c", 0, 0.5342, 0.25], ["Te", "4c", 0, 0.9231, 0.25], ["Te", "8f", 0, 0.3692, 0.5523]]}}, "values": {"formation_energy_eV_per_atom": -1.246, "energy_above_hull_meV_per_atom": 18, "cohesive_energy_eV_per_atom": 3.59, "band_gap_eV": 1.79, "gap_is_direct": false, "least_direct_gap_eV": 1.82, "density_g_per_cm3": 5.61, "volume_Å3_per_atom": 34.12, "magnetic_order": "antiferromagnetic", "kind_of_order_is_decided_in_this_method": true, "net_moment_μB_per_formula_unit": 0.0, "formation_energy_with_spin_orbit_eV_per_atom": -1.24, "band_gap_with_spin_orbit_eV": 1.43, "dimensions_of_bonding": 3, "is_polar": false, "nearest_neighbours_Å": {"Cd–Te": 2.79, "Gd–Te": 3.13, "K–Te": 3.54}, "neighbours": {"K": "8 Te (2 at 3.54, 4 at 3.65 and 2 at 4.02 Å) and 2 Cd at 3.94 Å", "Gd": "6 Te (4 at 3.13 and 2 at 3.18 Å) [GdTe₆ octahedron, angles 86 to 94°]", "Cd": "4 Te (2 at 2.79 and 2 at 2.85 Å) [CdTe₄ tetrahedron, angles 104 to 113°]", "Te1": "2 Cd at 2.85 Å (104° apart), 2 Gd at 3.18 Å and 2 K at 3.54 Å", "Te2": "1 Cd at 2.79 Å, 2 Gd at 3.13 Å and 3 K (2 at 3.65 and 1 at 4.02 Å)"}, "shortest_distances_of_other_pairs_Å": {"Gd–Cd": 3.74}, "lowest_mixture_of_other_formulas": [{"formula": "KGdTe2", "space_group": "R-3m", "share_of_atoms": 0.667, "formation_energy_eV_per_atom": -1.638, "structure_is_from": "the Materials Project"}, {"formula": "CdTe", "space_group": "F-43m", "share_of_atoms": 0.333, "formation_energy_eV_per_atom": -0.517, "structure_is_from": "the Materials Project"}], "energy_above_that_mixture_meV_per_atom": 18}, "notes_on_the_results": {"notes": ["Through its 6 Te, Gd shares edges with 2 Gd and 4 Cd, and corners with 2 Gd (Gd–Te–Gd 135°). Through its 4 Te, Cd shares edges with 4 Gd, and corners with 2 Cd (Cd–Te–Cd 104°). That count leaves out K.", "Its band edges weren't searched for again with spin–orbit coupling, so its gap with that may be too wide."], "on_the_method": {"known_error": "On compounds with a large volume per atom in our tests, it missed measured formation enthalpies by 0.06 eV per atom and volumes by 1.7% on average. Its competing phases and elements may have used any of our builds. Put on one zero, their energies agreed within 0.13 meV per atom in nine of ten, but about one magnetic run in fifty ended in another state."}}, "run_times": {"relaxation_and_ground_state": ["The learned potential PET-OMat, first guess at the structure, which DFT may not use (12 atoms): 9 s on 4 vCPUs (AMD EPYC).", "r²SCAN+rVV10 single point, 8 runs (spin-polarised): from 21 s (12 atoms, 20 k-points, light settings) to 38 s (24 atoms, 10 k-points, light settings) on 4 vCPUs (Intel Xeon), summing to 3.9 min.", "r²SCAN+rVV10 single point, 8 runs (spin-polarised): from 8 s (24 atoms, 12 k-points, light settings) to 32 s (24 atoms, 72 k-points) on 16 vCPUs, summing to 2.4 min.", "r²SCAN+rVV10 relaxation (12 atoms, 24 k-points, spin-polarised, 8 steps): 37 s on 16 vCPUs (Intel Xeon).", "r²SCAN+rVV10 single point with band energies, 3 runs (24 atoms, spin-polarised): from 30 s (8 k-points, bands at 10 k-points) to 2.6 min (72 k-points, bands at 62 k-points) on 16 vCPUs (Intel Xeon), summing to 4.3 min.", "r²SCAN+rVV10+SOC single point with band energies (24 atoms, 8 k-points, bands at 10 k-points): 1.8 min on 16 vCPUs (Intel Xeon).", "Together these used 2.7 vCPU-hours."]}}